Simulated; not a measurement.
{"formula": "Be2C", "space_group": "Fm-3m", "property": "the elastic constants, and the bulk, shear and Young's moduli", "method": {"name": "small strains, starting from the crystal as relaxed in OFR2", "program": "VASP 6.6.1", "run_in": "OFR2", "as_run": ["VASP strained the relaxed crystal, in OFR2."], "in_general": "The cell is strained slightly along each independent direction, its atoms are relaxed, and the elastic constants are read from the stresses, in the ground state's own method and magnetic order. The moduli are Hill's means for a dense polycrystal at 0 K. They say how a perfect crystal gives at first, and nothing of when it yields or breaks. Our DFT code, VASP or ABINIT gives the forces and stresses, and our own scripts fit the constants to them. Outside our DFT code they also relax the atoms, and they correct VASP's stress for its cutoff."}, "notes": ["VASP strained the relaxed crystal, in OFR2."], "values": {"bulk_modulus_in_GPa": 198, "shear_modulus_in_GPa": 222, "Young's_modulus_in_GPa": 485}, "structure": {"cell": {"a": 4.345}, "sites": [["Be", "8c", 0.25, 0.25, 0.25], ["C", "4a", 0, 0, 0]], "relaxed_in": "OFR2", "starting_structure": "a measured one from the Crystallography Open Database"}, "notes_on_the_results": {"notes": ["Elastic constants in GPa (atoms relaxed under strains of about 1%): C₁₁ = 562, C₁₂ = 15.8, C₄₄ = 193.", "A polycrystal, by Hill's mean: bulk modulus 198 GPa, shear modulus 222 GPa, Young's modulus 485 GPa, Poisson's ratio 0.09."]}, "run_times": {"this_calculation": ["The learned potential PET-OMat, finite-difference Hessian to precondition DFT's relaxation, 2 runs (3 atoms): 9 s each on 4 vCPUs (AMD EPYC).", "VASP, OFR2 relaxation in a fixed cell for the elastic constants, 2 runs (3 atoms, 10×10×10 k-mesh, 2 steps): 34 to 36 s each on 4 vCPUs (Intel Xeon).", "Together these used 5.9 vCPU-minutes."]}}